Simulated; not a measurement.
{"formula": "Rb2Pu2F7", "space_group": "Cmmm", "property": "band gap", "method": {"name": "HSE06, without phonons or spin–orbit coupling", "program": "dft", "known_error": "In our tests HSE06 left no gap in two magnets that are measured to have one of about 1 eV or more."}, "notes": ["The calculation keeps the crystal's symmetry, so it could miss a gap that needs orbitals or charges to order, or atoms to pair.", "The remaining notes are on the crystal's structure and ground state.", "A partly filled 5f shell has several states in r²SCAN, and a calculation can end in one that is up to 0.1 eV per atom above the lowest, with another gap and another ranking of the magnetic orders. In our tests, r²SCAN's volumes for metals with moments on plutonium ran from 6% too small to 10% too large.", "The ground state's moments on plutonium are the spins alone, without the orbital moments that spin–orbit coupling brings. The real moments on plutonium, and their order, may be quite different, and in many such metals they vanish.", "DFT can miss strong correlation in the 5f bands of plutonium, so the real states at the Fermi level may be quite different.", "Without a U, r²SCAN can turn an insulating oxide or halide with moments into a metal.", "r²SCAN can give a metal moments that are too large, or that the real one lacks, and can choose the wrong order."], "caution": "The crystal's structure or ground state is in some doubt; see the notes after the results.", "structure": {"cell": {"a": 7.894, "b": 8.73, "c": 6.344}, "sites": [["Rb", "4g", 0.2604, 0, 0], ["Pu", "4j", 0, 0.224, 0.5], ["F", "2c", 0.5, 0, 0.5], ["F", "4k", 0, 0, 0.2767], ["F", "8m", 0.25, 0.25, 0.2802]], "relaxed_in": "r²SCAN", "starting_structure": "a calculated one from the Alexandria database"}, "values": {"band_gap_eV": 0.0}, "ground_state": {"method": "r²SCAN", "program": "dft", "energy_above_hull_meV_per_atom": 50, "band_gap_eV": 0.0, "band_gap_with_spin_orbit_eV": 0.0, "magnetic_order": "ferromagnetic", "kind_of_order_is_decided_in_this_method": false}, "notes_on_the_results": {"notes": ["It isn't counted as a half-metal in HSE06: the minority spin has a gap of 7.85 eV, but the Fermi level lies at or beyond its upper edge.", "The remaining notes are on the crystal's structure and ground state.", "The magnetic order is undecided, since the lowest states are too close to rank with confidence."]}, "run_times": {"this_property": ["HSE06 single point with band energies (11 atoms, 105 k-points, bands at 10 k-points, spin-polarised): 7.3 min on 16 vCPUs (Intel Xeon).", "HSE06 single point with band energies (11 atoms, 105 k-points, bands at 10 k-points, spin-polarised): 18 min on 32 vCPUs (Intel Xeon).", "PBEsol+U single point, 3 runs (11 atoms, 3×3×3 k-mesh, spin-polarised): 5 to 10 s each on 4 vCPUs (AMD EPYC), summing to 22 s.", "PBEsol+U search for the lowest filling of the orbitals (11 atoms, 3×3×3 k-mesh, spin-polarised, light settings): 66 s on 4 vCPUs (AMD EPYC).", "Together these used 12 vCPU-hours."]}}